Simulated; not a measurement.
{"formula": "SrNiF6", "space_group": "R-3m", "property": "effective masses", "method": {"name": "r²SCAN+U without spin–orbit coupling or phonons, as the bare bands' conductivity masses, averaged over each edge's carriers at 300 K", "program": "The DFT code and BoltzTraP2 26.3.1"}, "notes": ["A carrier's mass is the harmonic mean over directions.", "The distance to the next band is the least at one k-point, among the states within 0.1 eV of the edge.", "The remaining notes are on the crystal's structure and ground state.", "In a compound of low-spin Fe, Co or Ni without moments, the gap in r²SCAN+U can be too wide as well as too narrow."], "caution": "Some of these results are doubtful; see the notes after them.", "values": {"electron_mass_mₑ": 3.4, "electron_masses_by_direction_mₑ": {"in the ab plane": 4.9, "along c": 2.1}, "electron_density_of_states_mass_mₑ": 16, "effective_density_of_conduction_states_at_300_K_per_cm3": 1.6e+21, "conduction_bottom_at": "Γ", "distance_to_the_next_conduction_band_eV": 0.0, "hole_mass_mₑ": 3.3, "hole_masses_by_direction_mₑ": {"in the ab plane": 2.5, "along c": 11}, "hole_density_of_states_mass_mₑ": 3.8, "effective_density_of_valence_states_at_300_K_per_cm3": 1.8e+20, "valence_top_at": "Γ", "distance_to_the_next_valence_band_eV": 0.33}, "structure": {"cell": {"a": 7.105, "c": 6.626}, "sites": [["Sr", "3a", 0, 0, 0], ["Ni", "3b", 0, 0, 0.5], ["F", "18h", 0.115, 0.885, 0.6614]], "relaxed_in": "r²SCAN+U (U = 2.4 eV on Ni)", "starting_structure": "a measured one from the Crystallography Open Database"}, "ground_state": {"method": "r²SCAN+U", "program": "dft", "energy_above_hull_meV_per_atom": 0, "magnetic_order": "none"}, "notes_on_the_results": {"notes": ["Two bands meet at the conduction bottom.", "The gap of these bands, 2.27 eV, is well under HSE06's with spin–orbit coupling, 3.92, but HSE06 can overstate the gaps of such compounds, so either may be the nearer."], "on_the_method": {"known_error": "We have no test on bands as narrow as its electrons' and holes', whose masses depend strongly on the functional and the U, and whose real carriers often hop as small polarons."}}, "run_times": {"this_property": ["r²SCAN+U single point with band energies, 3 runs (8 atoms, 432 k-points): from 11 s (bands at 1 k-point) to 13 s (bands at 72 k-points) on 4 vCPUs, summing to 36 s.", "r²SCAN+U single point with band energies, 4 runs (8 atoms, 432 k-points): from 6 s (bands at 262 k-points) to 8 s (bands at 284 k-points) on 16 vCPUs, summing to 27 s.", "BoltzTraP2, band interpolation and Boltzmann transport (8 atoms, 5 bands, 633 irreducible k-points): 34 s on 4 vCPUs (Intel Xeon).", "Together these used 12 vCPU-minutes."]}}